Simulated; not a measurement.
{"series": "Ti(CH3)2Cp2* (Cp is cyclopentadienyl, C5H5), on the clean faces of conductors", "what_changes": "the face", "about": "These values are gathered from the members' own records, and the series may have further members that aren't given here. A pair of members is compared in the methods that have both. The methods disagree on it if two put it in opposite orders, each by more than any stated margin, and it's otherwise too close to tell if one is within that margin. Signs are counted likewise. A percentage is null where the mean size is within the margin. Agreement between methods doesn't show that they're right.", "quantities": [{"quantity": "the energy of Ti(CH3)2Cp2(g) → Ti(CH3)2Cp2*, in eV", "methods_and_checks": ["Plane-wave PAW DFT. rev-vdW-DF2 made the structures and vibrations, from starts that learned potentials proposed, and r²SCAN+rVV10, optB88-vdW and RPBE are single points on those structures. optB88-vdW is close kin to rev-vdW-DF2, so their agreement shows little, and RPBE has no dispersion, so it binds large fragments too weakly. A star marks what is adsorbed. Each fragment is alone in its cell on a clean face, where a film that grows is crowded and rough. Energies are electronic, with no zero-point energy unless they say so. Against 9 binding energies of H, O and small molecules on Ru, Rh and Ir, derived from measurements, the mean absolute error was 0.33 eV (29% of the mean size) in rev-vdW-DF2, 0.49 (43%) in r²SCAN+rVV10, 0.33 (29%) in optB88-vdW and 0.29 (25%) in RPBE. In rev-vdW-DF2, all of them were too strong. RPBE's error is mostly that of NH₃ and two alkanes, which it binds too weakly or not at all. In rev-vdW-DF2, 7 differences between them of over 0.2 eV (0.61 on average) were 25% off, and 100% had the right sign. So rev-vdW-DF2 missed our pass mark (0.2 eV and 25%, with differences under 50% off and 85% right in sign). Trends between faces are barely tested. No measured case had a halogen, a precursor or a large ligand, or was on Mo or a compound. In all 26 whole reactions that were checked against tabulated enthalpies (of metal halides, carbonyls and RuO₄), all four methods put the way from the gaseous precursor to the film too far uphill, by a mean 1.6 to 1.9 eV a molecule (47% to 57% of the mean size). Their spread doesn't show this error, and how it's shared among the steps is unknown."], "members": [{"member": "Al₃Ti(110)", "note": "In DFT 1 of its 4 starts didn't stay whole, and the lowest of those became Ti(CH3)Cp2* + CH3*, so this minimum may be a high and short-lived one, whose energy is no guide to how strongly the face binds it.", "rev-vdW-DF2": -0.65, "r²SCAN+rVV10": -0.68, "optB88-vdW": -0.75, "RPBE": 0.19}, {"member": "C49-TiSi₂(021)", "rev-vdW-DF2": -1.26, "r²SCAN+rVV10": -1.41, "optB88-vdW": -1.31, "RPBE": 0.0}, {"member": "C54-TiSi₂(111)", "rev-vdW-DF2": -0.67, "r²SCAN+rVV10": -0.7, "optB88-vdW": -0.81, "RPBE": 0.37}, {"member": "C54-TiSi₂(131)", "rev-vdW-DF2": -1.87, "r²SCAN+rVV10": -1.99, "optB88-vdW": -1.94, "RPBE": -0.45}, {"member": "TiN(100)", "rev-vdW-DF2": -0.87, "r²SCAN+rVV10": -1.08, "optB88-vdW": -1.05, "RPBE": 0.29}, {"member": "TiSi(210)", "rev-vdW-DF2": -1.08, "r²SCAN+rVV10": -1.13, "optB88-vdW": -1.18, "RPBE": 0.2}, {"member": "Ti₅Si₃(0001)", "note": "It has no spin in r²SCAN+rVV10, which would make the slab a stronger magnet. Its energy includes rev-vdW-DF2's change with spin less the clean slab's, of -0.02 eV. It had the program's warning on its electronic state: unconfirmed state.", "rev-vdW-DF2": -1.81, "r²SCAN+rVV10": -1.92, "optB88-vdW": -1.82, "RPBE": -0.14}], "agreement": {"margin": 0.05, "all methods but RPBE": {"on_each_member's_sign": {"agree": 7, "disagree": 0}, "on_each_pair's_order": {"agree": 19, "disagree": 0, "too_close_to_tell": 2}}, "all methods": {"on_each_member's_sign": {"agree": 2, "disagree": 4, "too_close_to_tell": 1}, "on_each_pair's_order": {"agree": 17, "disagree": 2, "too_close_to_tell": 2}}, "r²SCAN+rVV10 against rev-vdW-DF2": {"on_each_member's_sign": {"agree": 7, "disagree": 0}, "on_each_pair's_order": {"agree": 19, "disagree": 0, "too_close_to_tell": 2}, "mean_difference": -0.1, "mean_absolute_difference_as_percent_of_the_mean_size": 8.5, "mean_absolute_difference_in_changes_between_members_as_percent_of_their_mean_size": 13.4}, "optB88-vdW against rev-vdW-DF2": {"on_each_member's_sign": {"agree": 7, "disagree": 0}, "on_each_pair's_order": {"agree": 20, "disagree": 0, "too_close_to_tell": 1}, "mean_difference": -0.0929, "mean_absolute_difference_as_percent_of_the_mean_size": 7.9, "mean_absolute_difference_in_changes_between_members_as_percent_of_their_mean_size": 11.4}, "RPBE against rev-vdW-DF2": {"on_each_member's_sign": {"agree": 2, "disagree": 4, "too_close_to_tell": 1}, "on_each_pair's_order": {"agree": 18, "disagree": 1, "too_close_to_tell": 2}, "mean_difference": 1.24, "mean_absolute_difference_as_percent_of_the_mean_size": 105.6, "mean_absolute_difference_in_changes_between_members_as_percent_of_their_mean_size": 53.2}}}]}